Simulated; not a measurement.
{"formula": "Al2Mo3O12", "space_group": "Pbcn", "property": "the electronic and static permittivities, Born charges and optical vibrations at Γ", "method": {"name": "the dielectric response, starting from the crystal as relaxed in PBE", "program": "our DFT code", "run_in": "PBE", "as_run": ["Our DFT code calculated the response to a field and the vibrations at Γ by perturbation theory in PBE, for the relaxed crystal."], "by_quantity": ["birefringence: PBE, of the electrons alone, at long wavelengths; in size", "refractive index: PBE, of the electrons alone, at long wavelengths"], "in_general": "Perturbation theory gives the electronic permittivity and, except in most magnets, the Born charges. Where it can't take the ground state's functional, another stands in. Harmonic vibrations give the ions' part. Against measurements, r²SCAN's electronic permittivity was typically 5% off (HSE06's 2%), at worst 31% high or 66% low, and the top frequency 3%. Across 120 crystals, r²SCAN's static permittivity was typically 4% off below 20, and 21% above. Our DFT code gives the electrons' response and force constants. A repeat uses VASP. Our own scripts take slopes where runs give only forces or Berry phases, impose symmetry and sum rules, find the modes, and apply Gonze and Lee's formulas."}, "notes": ["Our DFT code calculated the response to a field and the vibrations at Γ by perturbation theory in PBE, for the relaxed crystal."], "structure": {"cell": {"a": 12.78, "b": 9.146, "c": 9.235}, "sites": [["Al", "8d", 0.1183, 0.2503, 0.0336], ["Mo", "4c", 0, 0.5269, 0.25], ["Mo", "8d", 0.1447, 0.1064, 0.3844], ["O", "8d", 0.0229, 0.1835, 0.4329], ["O", "8d", 0.0678, 0.3616, 0.8748], ["O", "8d", 0.0915, 0.4143, 0.1583], ["O", "8d", 0.1401, 0.0851, 0.912], ["O", "8d", 0.1659, 0.1419, 0.1977], ["O", "8d", 0.2447, 0.1843, 0.4927]], "relaxed_in": "PBE", "starting_structure": "a measured one from the Crystallography Open Database"}, "values": {"electronic_permittivity": 3.12, "static_permittivity": 7.0, "refractive_index": 1.767, "birefringence": 0.023, "lowest_optical_vibration_at_Γ_in_cm⁻¹": 36, "highest_vibration_at_Γ_without_the_longitudinal_shift_in_cm⁻¹": 1005, "highest_vibration_at_Γ_with_the_longitudinal_shift_in_cm⁻¹": 1006}, "notes_on_the_results": {"notes": ["Electronic permittivity ε∞, with the ions held: 3.08 along a, 3.16 along b and 3.12 along c, with a mean of 3.12. Well below the gap and above the vibrations, the mean gives a refractive index of 1.767, and the birefringence is 0.023.", "Born charges in e, as means over directions, with their range over an element's sites: Al +4.52, Mo +3.54 to +3.66, O −1.79 to −1.57.", "Static permittivity, with the ions free and the cell held: 6.76 along a, 7.14 along b and 7.09 along c, with a mean of 7.00. Of the 3.88 that the ions add to the mean, 0.46 comes from the vibration at 402 cm⁻¹ (kinetic energy 64% Al and 28% O), 0.46 from that at 388 cm⁻¹ (49% O, 39% Al and 12% Mo) and 0.36 from that at 354 cm⁻¹ (47% O and 45% Al). The lowest vibration that adds 0.1 or more is at 328 cm⁻¹ (84% O and 13% Al), and adds 0.20. The polar vibrations' mean frequency, weighted by what each adds and taken over inverse squares, is 342 cm⁻¹. That leaves out those under 94 cm⁻¹, which together add only 0.09.", "Optical vibrations at Γ, without the longitudinal shift, run from 36 to 1005 cm⁻¹, and number 201. The lowest one's kinetic energy is 91% O, and the highest one's 88% O and 12% Mo. With the field that a long polar wave brings, the highest frequency in any direction is 1006 cm⁻¹."]}, "run_times": {"this_calculation": ["Our DFT code, PBE DFPT Γ-point phonons, permittivity and Born charges with their ground state (68 atoms, 8 k-points): 53 min on 16 vCPUs (Intel Xeon)."]}}